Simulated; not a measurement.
{"formula": "K2Sc2TeS6", "space_group": "C2/m", "property": "effective masses", "method": {"name": "r²SCAN+rVV10 without spin–orbit coupling or phonons, as the bare bands' conductivity masses, averaged over each edge's carriers at 300 K", "program": "The DFT code and BoltzTraP2 26.3.1"}, "notes": ["A carrier's mass is the harmonic mean over directions.", "The distance to the next band is the least at one k-point, among the states within 0.1 eV of the edge.", "Spin–orbit coupling on its heavy atoms can change the masses markedly.", "Coordinates of k are in the reciprocal axes of the conventional cell.", "The remaining notes are on the crystal's structure and ground state.", "The gap in r²SCAN+rVV10 is typically 20 to 30% too narrow, by our tests.", "With spin–orbit coupling a gap in r²SCAN+rVV10 is usually too narrow, so it needn't be nearer the real one than the gap without."], "caution": "Some of these results are doubtful; see the notes after them.", "values": {"electron_mass_mₑ": 3.7, "electron_masses_by_direction_mₑ": {"along b": 2.5, "at 13° from a": 3.8, "at 13° from the normal to the ab plane": 7.5}, "electron_density_of_states_mass_mₑ": 13, "effective_density_of_conduction_states_at_300_K_per_cm3": 1.1e+21, "conduction_bottom_at": "near k = (0, 0.6, 0)", "distance_to_the_next_conduction_band_eV": 0.0, "hole_mass_mₑ": 1.3, "hole_masses_by_direction_mₑ": {"along b": 0.79, "along a": 1.0, "normal to the ab plane": 12}, "hole_density_of_states_mass_mₑ": 4.2, "effective_density_of_valence_states_at_300_K_per_cm3": 2.1e+20, "valence_top_at": "near k = (0.01, 0.41, 0.01)", "distance_to_the_next_valence_band_eV": 0.59}, "structure": {"cell": {"a": 6.566, "b": 11.389, "c": 7.712, "beta": 106.31}, "sites": [["K", "4g", 0, 0.1656, 0], ["Sc", "4h", 0, 0.3333, 0.5], ["Te", "2c", 0, 0, 0.5], ["S", "4i", 0.2758, 0, 0.306], ["S", "8j", 0.2329, 0.1692, 0.6928]], "relaxed_in": "r²SCAN+rVV10", "starting_structure": "a calculated one from the Alexandria database"}, "ground_state": {"method": "r²SCAN+rVV10", "program": "dft", "energy_above_hull_meV_per_atom": 6, "magnetic_order": "none"}, "notes_on_the_results": {"notes": ["HSE06 puts the conduction bottom at zone-boundary point k = (0.5, 0.5, −0.5), so the electrons' masses may differ from these.", "A check of the slopes at some points suggests that the interpolation makes the electrons about 8% too heavy."], "on_the_method": {"known_error": "We have no test on bands as narrow as its electrons', whose masses depend strongly on the functional, and whose real carriers often hop as small polarons, while in our tests the holes' masses of nine semiconductors were 13% off HSE06's."}}, "run_times": {"this_property": ["r²SCAN+rVV10 single point with band energies, 5 runs (11 atoms, 40 k-points): from 12 s (bands at 72 k-points) to 22 s (bands at 320 k-points) on 16 vCPUs (Intel Xeon), summing to 91 s.", "r²SCAN+rVV10 single point with band energies (11 atoms, 40 k-points, bands at 2 k-points): 8 s on 4 vCPUs (Intel Xeon).", "BoltzTraP2, band interpolation and Boltzmann transport (11 atoms, 6 bands, 589 irreducible k-points): 7 s on 4 vCPUs (AMD EPYC).", "Together these used 25 vCPU-minutes."]}}